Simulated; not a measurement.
{"formula": "C9H15NO4", "space_group": "P-1", "property": "spin–orbit splittings at the band edges", "method": {"name": "r²SCAN with spin–orbit coupling", "program": "dft", "known_error": "In our tests on 11 semiconductors with no atom heavier than tellurium, r²SCAN's split-off energies were typically 5% under the measured ones (in Carrier and Wei, arXiv:cond-mat/0403409), while its gaps are usually too narrow, and its spin splittings have had only one test against measurement (Sakano et al., arXiv:1205.3005)."}, "notes": ["The bands, and so the gap, were made self-consistent with spin–orbit coupling, with no atom moved.", "The crystal has an inversion, which with time reversal keeps every level twofold, so no band's spins are split.", "Coordinates of k are in the reciprocal axes of the conventional cell.", "The remaining notes are on the crystal's structure and ground state.", "In a crystal of molecules, the gap in r²SCAN+rVV10 was typically 35 to 45% narrower than by G₀W₀ in our tests."], "caution": "The crystal's structure or ground state is in some doubt; see the notes after the results.", "structure": {"cell": {"a": 6.215, "b": 8.517, "c": 9.077, "alpha": 100.28, "beta": 100.17, "gamma": 92.9}, "sites": [["C", "2i", 0.0207, 0.3441, 0.2921], ["C", "2i", 0.0999, 0.2231, 0.3705], ["C", "2i", 0.1207, 0.6946, 0.8505], ["C", "2i", 0.1056, 0.5139, 0.3481], ["C", "2i", 0.2004, 0.9498, 0.7892], ["C", "2i", 0.2328, 0.1207, 0.8752], ["C", "2i", 0.2896, 0.7533, 0.2881], ["C", "2i", 0.3756, 0.9079, 0.6953], ["C", "2i", 0.4293, 0.4931, 0.2195], ["H", "2i", -0.0251, 0.5938, 0.3596], ["H", "2i", 0.1014, 0.1444, 0.9393], ["H", "2i", 0.1289, 0.5593, 0.1351], ["H", "2i", 0.1491, 0.8113, 0.3212], ["H", "2i", 0.2317, 0.2015, 0.7943], ["H", "2i", 0.2173, 0.5288, 0.4577], ["H", "2i", 0.352, 0.7826, 0.6388], ["H", "2i", 0.367, 0.9827, 0.609], ["H", "2i", 0.3909, 0.1402, 0.9532], ["H", "2i", 0.3326, 0.797, 0.1908], ["H", "2i", 0.3818, 0.3652, 0.1852], ["H", "2i", 0.4282, 0.7737, 0.3829], ["H", "2i", 0.5377, 0.9297, 0.7685], ["H", "2i", 0.4539, 0.4804, 0.6728], ["H", "2i", 0.4995, 0.5365, 0.1314], ["O", "2i", 0.0111, 0.0691, 0.3075], ["O", "2i", 0.1687, 0.5987, 0.937], ["O", "2i", 0.2054, 0.85, 0.9026], ["O", "2i", 0.2436, 0.2403, 0.4857], ["N", "2i", 0.2315, 0.5781, 0.2403]], "relaxed_in": "r²SCAN+rVV10", "starting_structure": "a measured one from the Crystallography Open Database"}, "values": {"r²SCAN_gap_without_the_coupling_eV": 4.27, "r²SCAN_gap_with_the_coupling_eV": 4.27, "valence_top_at": "zone-boundary point k = (0, 0.5, 0)", "conduction_bottom_at": "near k = (0.44, 0.27, 0.04)", "valence_spin_splitting_meV": 0, "valence_spin_splitting_coefficient_α_eV_Å": 0, "conduction_spin_splitting_meV": 0, "conduction_spin_splitting_coefficient_α_eV_Å": 0}, "ground_state": {"method": "r²SCAN+rVV10", "program": "dft", "energy_above_hull_meV_per_atom": 152, "magnetic_order": "none"}, "notes_on_the_results": {"notes": ["Without the coupling, neither edge is a threefold level that lies clear of the other bands, so no split-off energy is given.", "The remaining notes are on the crystal's structure and ground state.", "Its volume ends 9% smaller and its cell's a ends 8% shorter than in the measured structure from which it began. The calculation leaves out thermal and zero-point expansion."]}, "run_times": {"this_property": ["r²SCAN single point, 2 runs (58 atoms): 7 s (24 k-points) and 22 s (96 k-points) on 16 vCPUs (Intel Xeon).", "r²SCAN single point with band energies, 2 runs (58 atoms, 24 k-points): 19 s (bands at 36 k-points) and 20 s (bands at 69 k-points) on 16 vCPUs (Intel Xeon).", "r²SCAN+SOC single point with band energies (58 atoms, 24 k-points, with a search for the band edges over many further k-points): 16 s on 16 vCPUs (AMD EPYC).", "Together these used 22 vCPU-minutes."]}}